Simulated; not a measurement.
{"formula": "La4Cu2N", "space_group": "I4/mmm", "property": "plasma frequency and Fermi velocity", "method": {"name": "r²SCAN", "program": "The DFT code and BoltzTraP2 26.3.1", "known_error": "In our tests on 28 metals, its plasma frequencies missed the measured ones by 13% in the median and were mostly too high, most of all in the magnets Fe and FeSn, at 1.7 and 2.6 times the measured."}, "notes": ["BoltzTraP2 interpolated the bands from 712 irreducible k-points. The sums over the Fermi surface are at 300 K, without spin–orbit coupling. The plasma frequency is Drude's, unscreened. All electrons are taken to have one mean free path λ, which isn't calculated. Correlations that make electrons heavier are left out."], "values": {"plasma_frequency_eV": 3.1, "rms_fermi_velocity_1e5_m_per_s": 3.34, "resistivity_times_mean_free_path_1e-16_ohm_m2": 19.2, "lowest_plasma_frequency_eV": 1.75, "highest_plasma_frequency_eV": 3.59, "resistivity_times_mean_free_path_along_best_axis_1e-16_ohm_m2": 14.8, "resistivity_times_mean_free_path_along_worst_axis_1e-16_ohm_m2": 47.4}, "structure": {"cell": {"a": 5.092, "c": 14.132}, "sites": [["La", "4c", 0, 0.5, 0], ["La", "4e", 0, 0, 0.1836], ["Cu", "4e", 0, 0, 0.3825], ["N", "2a", 0, 0, 0]], "relaxed_in": "r²SCAN", "starting_structure": "a calculated one from the Alexandria database"}, "ground_state": {"method": "r²SCAN", "program": "dft", "energy_above_hull_meV_per_atom": 68, "magnetic_order": "none"}, "notes_on_the_results": {"notes": ["The plasma frequency is 3.59 eV in the ab plane and 1.75 along c, with a root mean square of 3.10. On their own k-mesh, these sums have 0.87 states per eV and atom at the Fermi level.", "The resistivity times λ is 14.8 × 10⁻¹⁶ Ω m² in the ab plane and 47.4 along c, with a harmonic mean of 19.2.", "The remaining notes are on the crystal's structure and ground state.", "Another structure of this formula, one from Alexandria in space group C2/m, lies 34 meV per atom below the crystal."]}, "run_times": {"this_property": ["r²SCAN single point with band energies, 2 runs (7 atoms, 243 k-points): 20 s (bands at 46 k-points) and 25 s (bands at 108 k-points) on 4 vCPUs (Intel Xeon).", "r²SCAN single point with band energies, 5 runs (7 atoms, 243 k-points): from 9 s (bands at 320 k-points) to 27 s (bands at 712 k-points) on 16 vCPUs (Intel Xeon), summing to 82 s.", "BoltzTraP2, band interpolation and Boltzmann transport, 4 runs (7 atoms): from 3 s (6 bands, 46 irreducible k-points) to 5 s (7 bands, 712 irreducible k-points) on 4 vCPUs (AMD EPYC), summing to 15 s.", "Together these used 26 vCPU-minutes."]}}